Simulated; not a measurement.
{"material": "amorphous Si₀.₈Ta₀.₂O₂.₁ on InGaAs₂", "family": "amorphous insulators on silicon, germanium and other cubic channels", "design": {"channel": "InGaAs2", "host": "Si", "guest": "Ta", "share": 0.2, "nitrogen": 0}, "what": "one cell of amorphous Si₀.₈Ta₀.₂O₂.₁", "formula": "Ta8O84Si32", "method": "Quenched from the melt with the learned potential PET-MAD, which also gave the vibrations, and relaxed with its cell in r²SCAN (our DFT code). The gap with vibrations is from one snapshot, so its difference from the gap at rest is noisy. A gap is at Γ. It passes over one filled level for every 20 anions, and up to as many empty ones that are spread over fewer than ten atoms. The optical permittivity is from r²SCAN in VASP.", "check_against_measurements": {"summary": "This method failed its check, against internal photoemission from one group on 12 channels and photoemission from seven groups on silicon. Between channels, a change in the insulator's conduction edge over the channel's valence edge was 0.68 eV off (root mean square), where 0.5 was allowed and predicting no change gives 0.70. A change of insulator was 0.69 eV off for electrons, against 0.64, and 0.87 for holes, against 0.92. Without silica, both were about twice as far off as predicting no change. Against internal photoemission, the conduction edges of insulators other than silica lay 0.5 eV too low on silicon, on average, and 0.5 eV too high on germanium. Barriers for holes were 0.7 eV too high on average, and Al₂O₃'s and HfO₂'s on silicon 0.9 to 2.3 eV too high. Nine of the alloy channels weren't compared, SiGe among them. The channel's gap, which the barrier for electrons subtracts, is unchecked, as are the density, the permittivity and the bonds.", "properties": {}}, "caveats": ["By our own rule, a cell is partly crystallised if its cations' strongest Bragg peak is over half a perfect crystal's. Glassy ones have 0.15 to 0.4 of it, and some lie between.", "The hybrid's gaps of these glasses can miss those of real films by about 2 eV either way. Silica's is 9.9 eV against a measured 8.9 (Afanas'ev and Stesmans, 2000)."], "quench_ps": 13.8, "partly_crystallised": false, "density_g_cm3": 3.299, "optical_permittivity_zz": 2.487, "gap_ev": {"r2scan": 5.294, "hse06": 6.486, "dielectric_dependent_pbe0": 8.831, "dielectric_dependent_pbe0_with_vibrations": 8.425}, "cations": {"Si": {"anions_around": 4.0, "median_bond_angstrom": 1.619}, "Ta": {"anions_around": 5.0, "median_bond_angstrom": 1.926}}, "largest_force_left_ev_angstrom": 0.033, "structure_from_learned_potential": {"lattice_angstrom": [[12.294, 0.0, 0.0], [0.0, 12.294, 0.0], [0.0, 0.0, 12.294]], "sites_fractional": [["O", 0.655, 0.0941, 0.105], ["O", 0.5605, 0.0187, 0.6792], ["O", 0.2384, 0.0182, 0.1554], ["O", 0.2902, 0.7182, 0.2902], ["O", 0.7976, 0.5404, 0.6279], ["O", 0.9615, 0.025, 0.2672], ["O", 0.0101, 0.6396, 0.6085], ["Ta", 0.9057, 0.3833, 0.6044], ["O", 0.7175, 0.5394, 0.0448], ["O", 0.9308, 0.2717, 0.0572], ["O", 0.3535, 0.4343, 0.9169], ["O", 0.4378, 0.8131, 0.1503], ["O", 0.4559, 0.2393, 0.883], ["O", 0.599, 0.9085, 0.0149], ["Si", 0.2602, 0.7166, 0.951], ["O", 0.3974, 0.4397, 0.121], ["Si", 0.3939, 0.5153, 0.0131], ["Si", 0.328, 0.9321, 0.8679], ["O", 0.9109, 0.2269, 0.2529], ["O", 0.0229, 0.8477, 0.5738], ["O", 0.2421, 0.248, 0.8703], ["Ta", 0.4922, 0.3508, 0.6068], ["Ta", 0.2481, 0.0055, 0.2948], ["Si", 0.6069, 0.5939, 0.0904], ["Si", 0.8744, 0.114, 0.3082], ["O", 0.9831, 0.4547, 0.1938], ["Si", 0.5655, 0.8412, 0.1223], ["O", 0.2728, 0.1477, 0.3511], ["O", 0.6241, 0.7225, 0.113], ["Si", 0.9197, 0.198, 0.949], ["Si", 0.8781, 0.6524, 0.6128], ["Si", 0.4763, 0.4427, 0.2271], ["O", 0.7825, 0.2922, 0.5723], ["O", 0.1417, 0.1382, 0.7081], ["O", 0.7987, 0.6802, 0.9107], ["O", 0.2637, 0.3449, 0.4409], ["Si", 0.8445, 0.7214, 0.3683], ["O", 0.7242, 0.4929, 0.8285], ["O", 0.5698, 0.5329, 0.2018], ["O", 0.312, 0.6179, 0.0211], ["Ta", 0.6652, 0.9544, 0.5872], ["O", 0.1129, 0.6058, 0.2631], ["Si", 0.9908, 0.5843, 0.2197], ["O", 0.9165, 0.8284, 0.3377], ["O", 0.9744, 0.6533, 0.1088], ["O", 0.5315, 0.3272, 0.2554], ["Si", 0.6861, 0.5245, 0.7074], ["O", 0.9952, 0.2638, 0.634], ["O", 0.583, 0.683, 0.515], ["O", 0.4201, 0.7133, 0.6615], ["Si", 0.3283, 0.46, 0.4346], ["Si", 0.0293, 0.7639, 0.0619], ["O", 0.9596, 0.4394, 0.4864], ["Si", 0.5655, 0.2458, 0.3533], ["Si", 0.9471, 0.9341, 0.6378], ["O", 0.7552, 0.9113, 0.8748], ["O", 0.2422, 0.5584, 0.4316], ["O", 0.2057, 0.7342, 0.6278], ["O", 0.9528, 0.8199, 0.9712], ["Si", 0.0081, 0.9028, 0.278], ["O", 0.1276, 0.182, 0.4934], ["O", 0.4406, 0.9969, 0.873], ["Si", 0.0912, 0.7356, 0.5638], ["Si", 0.7844, 0.5525, 0.9325], ["O", 0.3661, 0.9122, 0.3273], ["O", 0.6312, 0.1128, 0.8716], ["O", 0.7154, 0.7333, 0.3421], ["O", 0.8993, 0.4894, 0.9434], ["Si", 0.1279, 0.2739, 0.949], ["Si", 0.5509, 0.7145, 0.64], ["O", 0.4997, 0.7444, 0.338], ["O", 0.3494, 0.1294, 0.7262], ["O", 0.8398, 0.096, 0.9649], ["O", 0.541, 0.2262, 0.6785], ["O", 0.8163, 0.9314, 0.608], ["Ta", 0.6959, 0.0271, 0.9702], ["O", 0.0776, 0.3825, 0.8955], ["O", 0.3131, 0.8752, 0.7485], ["Si", 0.7572, 0.1989, 0.4836], ["O", 0.3789, 0.3596, 0.72], ["Ta", 0.8611, 0.8105, 0.8485], ["O", 0.605, 0.9224, 0.2217], ["O", 0.2314, 0.0251, 0.8738], ["Ta", 0.019, 0.3088, 0.1806], ["O", 0.8961, 0.619, 0.304], ["O", 0.5532, 0.123, 0.3011], ["O", 0.6861, 0.0985, 0.5287], ["O", 0.9562, 0.9074, 0.7661], ["O", 0.615, 0.432, 0.6458], ["Si", 0.9522, 0.4042, 0.858], ["O", 0.6068, 0.6263, 0.7192], ["O", 0.1433, 0.2902, 0.0779], ["Si", 0.1942, 0.2432, 0.3975], ["O", 0.8696, 0.1456, 0.4364], ["O", 0.1201, 0.7245, 0.4358], ["Si", 0.1945, 0.6526, 0.3547], ["O", 0.0495, 0.1697, 0.9231], ["O", 0.0406, 0.8482, 0.1626], ["O", 0.4069, 0.4654, 0.5381], ["O", 0.9522, 0.4544, 0.738], ["O", 0.9892, 0.0514, 0.5997], ["O", 0.3173, 0.8362, 0.9577], ["O", 0.8853, 0.2875, 0.8566], ["O", 0.2697, 0.6807, 0.8231], ["Si", 0.6062, 0.7618, 0.4112], ["Si", 0.3036, 0.7486, 0.7137], ["O", 0.7583, 0.0603, 0.2813], ["Si", 0.3676, 0.3256, 0.8461], ["Si", 0.0636, 0.1579, 0.605], ["O", 0.4005, 0.4767, 0.3268], ["Si", 0.3969, 0.7948, 0.2752], ["O", 0.6934, 0.2589, 0.3839], ["O", 0.5007, 0.278, 0.4655], ["O", 0.8463, 0.7291, 0.7128], ["O", 0.5142, 0.5683, 0.9979], ["O", 0.1398, 0.7324, 0.9996], ["O", 0.8437, 0.7034, 0.4979], ["Ta", 0.4981, 0.1151, 0.7817], ["Si", 0.6387, 0.0507, 0.2294], ["O", 0.1169, 0.2834, 0.2986], ["O", 0.6145, 0.8254, 0.6638], ["Si", 0.2378, 0.1264, 0.7915], ["O", 0.1226, 0.9266, 0.3411], ["O", 0.6196, 0.8871, 0.4563]]}, "structure_after_r2scan": {"lattice_angstrom": [[12.225, -0.255, 0.297], [-0.255, 12.186, -0.045], [0.297, -0.045, 12.48]], "sites_fractional": [["O", 0.673, 0.0897, 0.1174], ["O", 0.599, 0.0331, 0.7069], ["O", 0.2591, 0.9898, 0.1308], ["O", 0.2916, 0.7057, 0.2942], ["O", 0.7996, 0.5405, 0.6313], ["O", 0.9656, 0.0266, 0.2766], ["O", 0.0044, 0.6435, 0.6106], ["Ta", 0.9163, 0.3877, 0.597], ["O", 0.7141, 0.5312, 0.0345], ["O", 0.9301, 0.2795, 0.0467], ["O", 0.3532, 0.4327, 0.9389], ["O", 0.4451, 0.7897, 0.1577], ["O", 0.4615, 0.2487, 0.89], ["O", 0.588, 0.9127, 0.0222], ["Si", 0.2569, 0.7157, 0.9565], ["O", 0.3938, 0.4524, 0.1415], ["Si", 0.391, 0.521, 0.0299], ["Si", 0.3241, 0.9344, 0.8666], ["O", 0.8948, 0.2159, 0.2328], ["O", 0.032, 0.8528, 0.5796], ["O", 0.2466, 0.2505, 0.8719], ["Ta", 0.4835, 0.3497, 0.6079], ["Ta", 0.2536, 0.9923, 0.269], ["Si", 0.6131, 0.5958, 0.0893], ["Si", 0.8726, 0.1115, 0.3097], ["O", 0.9785, 0.4518, 0.1978], ["Si", 0.5694, 0.8359, 0.1261], ["O", 0.2631, 0.1414, 0.3121], ["O", 0.6408, 0.726, 0.1089], ["Si", 0.9214, 0.1996, 0.9428], ["Si", 0.8734, 0.6584, 0.6116], ["Si", 0.4811, 0.4497, 0.2375], ["O", 0.7867, 0.2983, 0.5716], ["O", 0.1566, 0.1553, 0.7], ["O", 0.787, 0.672, 0.8942], ["O", 0.2687, 0.3378, 0.3959], ["Si", 0.8377, 0.717, 0.3707], ["O", 0.7122, 0.4803, 0.8203], ["O", 0.5801, 0.5362, 0.2024], ["O", 0.3082, 0.6211, 0.0273], ["Ta", 0.6731, 0.9596, 0.5936], ["O", 0.1013, 0.6115, 0.2713], ["Si", 0.9824, 0.5825, 0.2257], ["O", 0.9153, 0.8225, 0.3339], ["O", 0.966, 0.651, 0.1174], ["O", 0.5293, 0.3308, 0.263], ["Si", 0.6809, 0.5236, 0.7038], ["O", 0.0104, 0.2721, 0.6152], ["O", 0.5806, 0.6819, 0.523], ["O", 0.4166, 0.7015, 0.6703], ["Si", 0.3234, 0.4543, 0.4306], ["Si", 0.0185, 0.7605, 0.0586], ["O", 0.967, 0.4509, 0.48], ["Si", 0.5652, 0.2479, 0.356], ["Si", 0.9523, 0.9387, 0.6404], ["O", 0.7499, 0.9085, 0.8837], ["O", 0.2301, 0.5439, 0.4272], ["O", 0.2034, 0.7314, 0.6384], ["O", 0.9485, 0.8021, 0.9613], ["Si", 0.0033, 0.9014, 0.2683], ["O", 0.1453, 0.1753, 0.4838], ["O", 0.4374, 0.0044, 0.8737], ["Si", 0.095, 0.7383, 0.5707], ["Si", 0.777, 0.5431, 0.9185], ["O", 0.3669, 0.9084, 0.32], ["O", 0.6281, 0.1257, 0.8955], ["O", 0.7102, 0.7316, 0.3481], ["O", 0.8948, 0.4891, 0.9265], ["Si", 0.1288, 0.2805, 0.945], ["Si", 0.5485, 0.7137, 0.6471], ["O", 0.4948, 0.7459, 0.3542], ["O", 0.3614, 0.1327, 0.7309], ["O", 0.8426, 0.0934, 0.96], ["O", 0.5411, 0.2331, 0.6797], ["O", 0.8233, 0.937, 0.6055], ["Ta", 0.6938, 0.0292, 0.9766], ["O", 0.0822, 0.3872, 0.8888], ["O", 0.3179, 0.8719, 0.7509], ["Si", 0.7575, 0.2073, 0.4812], ["O", 0.3861, 0.3705, 0.7359], ["Ta", 0.8545, 0.8101, 0.8467], ["O", 0.6029, 0.9168, 0.2266], ["O", 0.2257, 0.0243, 0.8642], ["Ta", 0.0113, 0.3066, 0.1741], ["O", 0.8826, 0.6097, 0.3095], ["O", 0.5557, 0.1233, 0.3034], ["O", 0.687, 0.1013, 0.5256], ["O", 0.9522, 0.9153, 0.7675], ["O", 0.6058, 0.442, 0.6313], ["Si", 0.9586, 0.4046, 0.8477], ["O", 0.6103, 0.6303, 0.7221], ["O", 0.1411, 0.2969, 0.0721], ["Si", 0.1907, 0.2333, 0.3726], ["O", 0.873, 0.1607, 0.4307], ["O", 0.1301, 0.7251, 0.4457], ["Si", 0.1892, 0.6451, 0.3599], ["O", 0.0519, 0.1721, 0.9186], ["O", 0.0183, 0.8595, 0.1457], ["O", 0.376, 0.4421, 0.5449], ["O", 0.9638, 0.4545, 0.7296], ["O", 0.9993, 0.0577, 0.6036], ["O", 0.314, 0.8389, 0.9566], ["O", 0.8925, 0.2836, 0.8476], ["O", 0.2624, 0.6766, 0.8307], ["Si", 0.6027, 0.7638, 0.4211], ["Si", 0.3007, 0.7431, 0.7212], ["O", 0.7563, 0.047, 0.2983], ["Si", 0.3724, 0.3318, 0.8582], ["Si", 0.0792, 0.1646, 0.5985], ["O", 0.4202, 0.4933, 0.3449], ["Si", 0.3994, 0.7858, 0.2822], ["O", 0.6933, 0.2657, 0.3862], ["O", 0.4967, 0.273, 0.4687], ["O", 0.8394, 0.7408, 0.7061], ["O", 0.5128, 0.5764, 0.0083], ["O", 0.1352, 0.7294, 0.0069], ["O", 0.8412, 0.705, 0.4986], ["Ta", 0.5082, 0.1254, 0.7931], ["Si", 0.6426, 0.0456, 0.2384], ["O", 0.0977, 0.2685, 0.292], ["O", 0.6034, 0.8328, 0.6686], ["Si", 0.2423, 0.1304, 0.7874], ["O", 0.1241, 0.9119, 0.3163], ["O", 0.6225, 0.8892, 0.4656]]}, "run_times": ["r²SCAN and HSE06 on the channel's crystal in our DFT code (8 atoms): 279 s on 16 vCPUs (AMD EPYC).", "melt, quench and vibrations of the glass with PET-MAD, 6 runs (124 atoms): 1,035 to 2,204 s each on 4 vCPUs (AMD EPYC, Intel Xeon).", "r²SCAN relaxation of the glass in our DFT code, 6 runs (124 atoms): 179 to 843 s each on 16 vCPUs (AMD EPYC).", "levels of the glass in our DFT code, once with HSE06 and twice with dielectric-dependent PBE0, 6 runs (124 atoms): 319 to 1,192 s each on 16 vCPUs (AMD EPYC, Intel Xeon).", "melt and quench of the insulator on the channel with PET-MAD, 10 runs (255 atoms): 562 to 2,476 s each on 16 vCPUs (AMD EPYC, Intel Xeon).", "r²SCAN relaxation of the stack in our DFT code, 10 runs (255 atoms): 266 to 487 s each on 16 vCPUs (AMD EPYC, Intel Xeon)."]}